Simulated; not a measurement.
{"formula": "Ba3Pd2P2", "space_group": "Immm", "property": "relaxed structure and formation energy", "method": {"name": "r²SCAN+rVV10", "program": "dft"}, "notes": ["A learned potential took the relaxation's first steps, and DFT finished it. No distortion of lower symmetry was looked for, except any that an order of spins or orbitals brings, so the crystal may be unstable against one.", "The hull is built from a list of measured and predicted phases of these elements, in the same method. Most of those were relaxed by a learned potential and then loosely by DFT, which in a few left the potential's cell as it was.", "In our tests the cohesive energies of 22 transition metals missed by 0.4 eV per atom on average, and a compound carries its elements' errors in proportion.", "The states at the Fermi level are averaged over about 0.1 eV.", "A label such as Ba1 counts that element's sites, in the structure's order.", "The formation energy is relative to bcc Ba, fcc Pd (ferromagnetic in r²SCAN+rVV10, unlike the real metal; the moments lower that metal by about 10 meV per Pd atom) and black P (measured enthalpies usually start from red P or else from white P, which lies higher).", "Our list of phases has no other structure of this formula, so none was compared."], "values": {"formation_energy_eV_per_atom": -1.016, "energy_above_hull_meV_per_atom": 52, "cohesive_energy_eV_per_atom": 4.25, "band_gap_eV": 0.0, "states_at_fermi_level_per_eV_per_atom": 0.31, "unenhanced_sommerfeld_coefficient_mJ_per_K2_per_mol_of_atoms": 0.73, "density_g_per_cm3": 5.95, "volume_Å3_per_atom": 27.37, "magnetic_order": "none", "dimensions_of_bonding": 3, "is_polar": false, "nearest_neighbours_Å": {"Pd–P": 2.44, "Ba–Pd": 3.05, "Ba–P": 3.35}, "neighbours": {"Ba1": "4 P at 3.35 Å [BaP₄ square]", "Ba2": "2 Pd at 3.05 Å (99° apart) and 5 P (4 at 3.37 and 1 at 3.40 Å)", "Pd": "2 P at 2.44 Å (133° apart), 1 Pd at 2.88 Å and 2 Ba at 3.05 Å", "P": "2 Pd at 2.44 Å (133° apart) and 7 Ba (2 at 3.35, 4 at 3.37 and 1 at 3.40 Å)"}, "lowest_mixture_of_other_formulas": [{"formula": "BaPdP", "space_group": "P2_13", "share_of_atoms": 0.429, "formation_energy_eV_per_atom": -1.114, "structure_is_by_analogy": true}, {"formula": "Ba3P2", "space_group": "I-42d", "share_of_atoms": 0.357, "formation_energy_eV_per_atom": -1.259, "structure_is_from": "the Materials Project"}, {"formula": "BaPd2", "space_group": "Fd-3m", "share_of_atoms": 0.214, "formation_energy_eV_per_atom": -0.657, "structure_is_from": "the Materials Project"}], "energy_above_that_mixture_meV_per_atom": 52}, "structure": {"cell": {"a": 4.475, "b": 4.631, "c": 18.489}, "sites": [["Ba", "2a", 0, 0, 0], ["Ba", "4j", 0.5, 0, 0.1853], ["Pd", "4i", 0, 0, 0.4221], ["P", "4j", 0.5, 0, 0.3691]], "relaxed_in": "r²SCAN+rVV10", "before_relaxation": {"source": "a calculated one from the Alexandria database", "space_group": "Immm", "cell": {"a": 4.48, "b": 4.718, "c": 18.844}, "sites": [["Ba", "2a", 0, 0, 0], ["Ba", "4j", 0.5, 0, 0.1853], ["Pd", "4i", 0, 0, 0.4226], ["P", "4j", 0.5, 0, 0.3691]]}}, "notes_on_the_results": {"notes": ["Through its 4 P, Ba1 shares edges with 6 Ba, and corners with 12 Ba (Ba–P–Ba 134 to 136°). Through its 5 P, Ba2 shares edges with 10 Ba, and corners with 10 Ba (Ba–P–Ba 134 to 145°). That count leaves out Pd.", "No moments survive from a start with parallel spins."], "on_the_method": {"known_error": "On compounds with a large volume per atom in our tests, it missed measured formation enthalpies by 0.06 eV per atom and volumes by 1.7% on average. Its competing phases and elements may have used any of our builds. Put on one zero, their energies agreed within 0.13 meV per atom in nine of ten, but about one magnetic run in fifty ended in another state."}}, "run_times": {"relaxation_and_ground_state": ["The learned potential PET-MAD, first guess at the structure, which DFT may not use (7 atoms): 12 s on 4 vCPUs (AMD EPYC).", "r²SCAN+rVV10 single point, 4 runs (7 atoms): from 9 s (48 k-points, spin-polarised) to 18 s (512 k-points) on 4 vCPUs (AMD EPYC), summing to 50 s.", "r²SCAN+rVV10 relaxation (7 atoms, 200 k-points, 5 steps): 9 s on 16 vCPUs (AMD EPYC).", "r²SCAN+rVV10 single point with band energies (7 atoms, 243 k-points, bands at 220 k-points): 8 s on 16 vCPUs (AMD EPYC).", "Together these used 8.7 vCPU-minutes."]}}